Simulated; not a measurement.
{"material": "amorphous SiO₂/largely crystalline HfO₂ with an oxide layer of 75% La and 25% B", "family": "dipole layers between amorphous silica and largely crystalline hafnia", "design": {"dopant": "B", "codopant": "La", "share": 75}, "added_cations_1e14_per_cm2": {"B": 1.81, "La": 5.44}, "method": "Learned potentials made this structure. NEP89 quenched the two films, and PET-MAD relaxed them, and then, with every mass set to 25 u, melted the middle of the stack at 5000 K, held it at 3200 K for 4.5 ps, cooled it to 1400 K in 9 ps and then to 100 K, and relaxed it. r²SCAN at 500 eV (PAW, Γ point, dipole correction) then relaxed it for up to 12 steps, towards 0.12 eV/Å. Atoms tagged 0 stayed where the potentials put them, and those tagged 2 moved as one body. The undoped stacks' and crystalline oxides' values were calculated beforehand in the DFT code, with the same PAW files. A threshold shift is the vacuum step of a blank, which is the same stack with a layer of HfO₂, less this stack's.", "check_against_measurements": "This method missed its check: for six elements, differences between mean shifts were 0.32 V off, where 0.25 was allowed and predicting no change gives 0.44. That supports a large change's direction, and not its size. The other quantities are unchecked.", "limits": "There is no silicon channel, gate metal or fixed charge, and the layer was put at the interface by hand. The potentials have no explicit long-range electrostatics. PET-MAD's energies favour large dipoles more than r²SCAN's do, so it probably exaggerates differences between layers. The slab's free faces can set its gap. The melt's height is fixed by an assumed volume for each oxide, which the added thickness mostly repeats.", "note": "This is one small glass. Its step scatters from glass to glass by 0.6 to 1.2 V, depending on the layer, so only the mean of many is a prediction. A state's shares are as the DFT code divides it among the atoms, and another division would give other shares.", "zero_of_the_shifts": "The blank only adds HfO₂ to HfO₂, which should shift nothing, yet its vacuum step lies 0.26 ± 0.05 V from that of the stack with no layer, for an unknown cause. So the zero of these shifts is unsure by about that much, and those from the blank were mostly more negative than the measured ones.", "threshold_shift_of_all_cells_V": {"mean": -0.609, "standard_error": 0.068, "cells": 127, "mean_from_the_stack_with_no_layer": -0.345}, "r2SCAN": {"vacuum_step_hafnia_less_silica_eV": -0.836, "slab_gap_eV": 4.394, "highest_filled_state_shares": {"O": 0.95, "Si": 0.0, "Hf": 0.04, "La": 0.0, "B": 0.0}, "lowest_empty_state_shares": {"O": 0.38, "Si": 0.0, "Hf": 0.43, "La": 0.19, "B": 0.0}, "threshold_shift_V": -0.782, "largest_force_left_eV_per_angstrom": 0.079, "dopants": {"B": {"effective_coordination_number": 2.96, "oxygen_bond_angstrom": 1.38, "share_of_its_oxygens_on_Si": 0.17, "share_of_its_oxygens_on_Hf": 0.5}, "La": {"effective_coordination_number": 5.87, "oxygen_bond_angstrom": 2.479, "share_of_its_oxygens_on_Si": 0.38, "share_of_its_oxygens_on_Hf": 0.54}}, "Si_O_Si_bridges": 44, "oxygens_on_one_Si": 8, "O_O_bonds": 0}, "structure_from_the_learned_potentials": {"cell_angstrom": [10.5, 10.5, 29.0], "elements": "O O O O Si O Si O O O O O Si O O Si Si Si O Si Si O O O Si O Si O O Si O O O Si O O O O O Si Si O O Si O O O O O Si Si O O O O O O Si Si O Si O O O Si Si O O Si O O Si O O Hf Hf O O O O O O O O O Hf Hf O Hf O Hf Hf Hf Hf O O Hf O Hf O O O O O O O O Hf Hf O Hf Hf Hf O O O Hf O O O O O O Hf O Hf O O O O O O Hf Hf O O O Hf O O O O Hf Hf O La O O O La B La La La La O O O O O O O O B", "tags": "10110000110111101011100100001110110111110001000101110100000011100101001011211212112221121211122221221211121222221122222121121111121221211112221211111111111111111111", "positions_angstrom": [[7.005, 8.508, 13.825], [8.443, 6.073, 7.772], [3.186, 7.487, 10.633], [5.315, 0.098, 12.16], [9.724, 2.888, 8.253], [2.887, 0.908, 7.958], [4.263, 3.494, 6.925], [10.034, 6.24, 5.762], [0.473, 8.957, 10.252], [2.219, 9.494, 12.31], [4.219, 4.968, 6.259], [10.231, 6.546, 10.044], [3.584, 1.787, 9.184], [3.45, 7.486, 13.334], [2.818, 4.935, 10.327], [7.697, 0.242, 5.783], [2.806, 3.602, 11.303], [8.454, 5.959, 6.139], [7.242, 1.373, 11.298], [0.264, 2.689, 12.745], [2.526, 7.872, 12.101], [3.634, 6.554, 8.12], [2.22, 6.694, 5.956], [0.636, 1.112, 12.683], [1.938, 1.7, 6.871], [7.77, 4.581, 5.548], [6.352, 8.117, 6.042], [4.83, 7.526, 5.898], [7.901, 5.754, 10.079], [5.998, 0.389, 10.744], [9.397, 2.97, 11.902], [3.028, 2.708, 6.169], [8.9, 8.767, 8.844], [9.19, 5.714, 9.148], [8.655, 2.882, 7.066], [8.875, 2.21, 9.491], [6.777, 6.314, 12.309], [4.109, 3.46, 12.232], [2.619, 2.22, 10.404], [8.188, 2.633, 10.903], [7.491, 9.409, 8.426], [9.236, 10.458, 5.339], [0.541, 7.594, 7.857], [1.315, 10.315, 13.434], [6.641, 9.567, 5.31], [3.904, 3.24, 8.518], [10.012, 4.357, 8.888], [6.722, 9.774, 9.815], [6.643, 8.289, 7.625], [3.713, 6.185, 9.766], [6.634, 5.419, 10.954], [5.262, 5.778, 10.181], [7.672, 0.173, 7.417], [0.132, 9.524, 14.237], [0.144, 10.117, 7.624], [0.609, 8.67, 5.456], [5.844, 3.1, 6.754], [0.024, 8.908, 8.705], [0.727, 7.261, 6.256], [7.322, 1.73, 5.231], [10.334, 7.703, 11.151], [1.431, 3.647, 12.196], [7.687, 8.867, 19.905], [1.306, 0.767, 5.699], [0.179, 10.134, 5.994], [7.852, 7.4, 12.965], [0.671, 2.4, 7.672], [8.235, 2.202, 14.32], [3.73, 6.478, 6.523], [7.495, 7.1, 5.496], [4.952, 1.114, 9.719], [7.357, 3.101, 6.137], [7.625, 5.037, 19.515], [2.335, 5.066, 19.431], [7.541, 7.039, 23.341], [1.079, 3.462, 19.69], [0.07, 7.122, 18.056], [8.689, 1.789, 23.769], [5.987, 0.867, 15.155], [9.015, 3.54, 21.956], [4.947, 3.542, 18.163], [10.445, 8.797, 20.048], [3.439, 5.285, 23.767], [1.041, 3.536, 21.763], [1.002, 8.788, 23.722], [1.374, 0.016, 19.575], [9.037, 1.716, 18.375], [8.69, 8.787, 23.769], [6.352, 3.38, 19.629], [6.29, 3.541, 21.756], [4.033, 8.848, 18.029], [5.577, 1.914, 16.845], [1.427, 7.129, 19.602], [7.541, 3.539, 23.343], [3.445, 8.792, 23.765], [6.249, 8.79, 23.71], [4.881, 8.791, 22.236], [7.897, 10.498, 17.912], [10.133, 8.789, 22.247], [3.444, 1.789, 23.765], [9.046, 5.558, 16.4], [3.76, 3.539, 21.948], [8.892, 8.484, 16.292], [4.971, 8.579, 16.238], [2.864, 7.144, 18.068], [3.765, 7.04, 21.956], [7.734, 1.748, 19.927], [4.88, 1.791, 22.236], [7.544, 0.038, 23.342], [1.0, 1.79, 23.724], [10.132, 1.79, 22.248], [2.294, 3.538, 23.346], [6.471, 0.088, 19.632], [10.428, 0.09, 18.122], [9.013, 7.042, 21.951], [6.244, 5.29, 23.713], [2.294, 7.039, 23.347], [6.291, 7.038, 21.754], [1.043, 7.042, 21.762], [5.126, 5.321, 20.12], [3.764, 0.042, 21.949], [5.206, 0.297, 17.991], [9.657, 1.75, 16.151], [2.299, 0.038, 23.348], [2.092, 1.915, 18.928], [6.547, 7.003, 19.676], [2.5, 10.077, 17.643], [10.364, 1.74, 20.145], [5.209, 1.74, 20.202], [0.996, 5.293, 23.714], [3.7, 2.546, 16.021], [8.687, 5.292, 23.766], [4.878, 5.288, 22.238], [3.97, 5.358, 18.271], [6.248, 1.792, 23.709], [5.182, 8.75, 19.847], [10.428, 5.392, 20.113], [9.255, 5.439, 18.375], [7.965, 7.117, 18.213], [9.017, 0.039, 21.956], [1.043, 0.038, 21.767], [6.292, 0.038, 21.756], [9.107, 8.856, 18.434], [10.128, 5.292, 22.242], [0.979, 7.261, 12.219], [8.269, 10.353, 15.105], [3.548, 4.942, 16.304], [8.706, 6.631, 14.088], [8.906, 8.018, 11.857], [5.849, 2.517, 13.346], [4.199, 3.853, 15.839], [10.49, 7.064, 15.427], [1.698, 1.34, 16.477], [4.519, 9.404, 14.128], [6.936, 6.834, 16.043], [10.145, 3.537, 18.237], [7.27, 2.661, 17.672], [6.986, 3.797, 11.217], [0.0, 3.046, 14.337], [2.482, 8.864, 19.887], [2.453, 0.286, 14.507], [5.46, 6.732, 17.991], [5.496, 3.83, 15.347], [9.394, 2.439, 14.965]]}, "structure_after_r2SCAN": {"cell_angstrom": [10.5, 10.5, 29.0], "elements": "O O O O Si O Si O O O O O Si O O Si Si Si O Si Si O O O Si O Si O O Si O O O Si O O O O O Si Si O O Si O O O O O Si Si O O O O O O Si Si O Si O O O Si Si O O Si O O Si O O Hf Hf O O O O O O O O O Hf Hf O Hf O Hf Hf Hf Hf O O Hf O Hf O O O O O O O O Hf Hf O Hf Hf Hf O O O Hf O O O O O O Hf O Hf O O O O O O Hf Hf O O O Hf O O O O Hf Hf O La O O O La B La La La La O O O O O O O O B", "tags": "10110000110111101011100100001110110111110001000101110100000011100101001011211212112221121211122221221211121222221122222121121111121221211112221211111111111111111111", "positions_angstrom": [[7.07, 8.33, 13.758], [8.443, 6.073, 7.772], [3.224, 7.401, 10.624], [5.315, 0.054, 12.112], [9.724, 2.888, 8.253], [2.887, 0.908, 7.958], [4.263, 3.494, 6.925], [10.034, 6.24, 5.762], [0.476, 8.958, 10.245], [2.305, 9.401, 12.16], [4.219, 4.968, 6.259], [10.239, 6.542, 10.008], [3.603, 1.775, 9.173], [3.319, 7.333, 13.356], [2.809, 4.885, 10.285], [7.697, 0.242, 5.783], [2.848, 3.567, 11.273], [8.454, 5.959, 6.139], [7.271, 1.314, 11.268], [0.332, 2.62, 12.649], [2.516, 7.77, 12.059], [3.634, 6.554, 8.12], [2.22, 6.694, 5.956], [0.746, 1.056, 12.532], [1.938, 1.7, 6.871], [7.77, 4.581, 5.548], [6.352, 8.117, 6.042], [4.83, 7.526, 5.898], [7.908, 5.721, 10.069], [6.004, 0.368, 10.713], [9.453, 2.907, 11.836], [3.028, 2.708, 6.169], [8.902, 8.767, 8.833], [9.188, 5.706, 9.141], [8.655, 2.882, 7.066], [8.885, 2.166, 9.458], [6.699, 6.273, 12.204], [4.175, 3.43, 12.155], [2.633, 2.18, 10.39], [8.212, 2.577, 10.879], [7.491, 9.409, 8.426], [9.236, 10.458, 5.339], [0.541, 7.594, 7.857], [1.406, 10.236, 13.263], [6.641, 9.567, 5.31], [3.904, 3.24, 8.518], [10.012, 4.357, 8.888], [6.707, 9.733, 9.804], [6.643, 8.289, 7.625], [3.721, 6.116, 9.733], [6.617, 5.329, 10.884], [5.269, 5.66, 10.069], [7.672, 0.173, 7.417], [0.216, 9.399, 13.978], [0.144, 10.117, 7.624], [0.609, 8.67, 5.456], [5.844, 3.1, 6.754], [0.024, 8.908, 8.705], [0.727, 7.261, 6.256], [7.322, 1.73, 5.231], [10.322, 7.698, 11.109], [1.48, 3.634, 12.17], [7.981, 8.554, 19.62], [1.306, 0.767, 5.699], [0.179, 10.134, 5.994], [7.864, 7.276, 12.81], [0.671, 2.4, 7.672], [8.322, 2.045, 14.214], [3.73, 6.478, 6.523], [7.495, 7.1, 5.496], [4.989, 1.121, 9.677], [7.357, 3.101, 6.137], [7.921, 4.709, 19.182], [2.612, 4.799, 19.25], [7.851, 6.732, 23.057], [1.335, 3.216, 19.425], [0.36, 6.812, 17.735], [8.999, 1.482, 23.485], [6.146, 0.603, 15.01], [9.325, 3.233, 21.672], [5.16, 3.239, 17.902], [10.736, 8.499, 19.739], [3.748, 4.978, 23.482], [1.351, 3.229, 21.479], [1.312, 8.481, 23.437], [1.638, -0.233, 19.26], [9.303, 1.427, 18.115], [9.0, 8.48, 23.485], [6.622, 3.099, 19.36], [6.6, 3.234, 21.472], [4.22, 8.629, 17.839], [5.746, 1.58, 16.725], [1.682, 6.852, 19.324], [7.851, 3.232, 23.058], [3.754, 8.485, 23.481], [6.558, 8.483, 23.426], [5.19, 8.484, 21.952], [8.159, 10.204, 17.649], [10.442, 8.482, 21.963], [3.754, 1.482, 23.481], [9.255, 5.235, 16.08], [4.07, 3.232, 21.664], [9.16, 8.228, 16.025], [5.07, 8.299, 16.049], [3.151, 6.862, 17.878], [4.075, 6.733, 21.672], [8.029, 1.457, 19.672], [5.19, 1.484, 21.951], [7.854, -0.269, 23.058], [1.31, 1.484, 23.44], [10.442, 1.483, 21.964], [2.604, 3.231, 23.062], [6.787, -0.231, 19.382], [10.687, -0.17, 17.826], [9.323, 6.735, 21.666], [6.554, 4.983, 23.429], [2.604, 6.732, 23.062], [6.601, 6.731, 21.47], [1.353, 6.735, 21.478], [5.43, 4.999, 19.848], [4.074, -0.265, 21.665], [5.464, -0.047, 17.794], [9.836, 1.491, 15.944], [2.609, -0.268, 23.063], [2.377, 1.719, 18.605], [6.828, 6.695, 19.377], [2.755, 9.932, 17.383], [10.676, 1.45, 19.855], [5.503, 1.44, 19.908], [1.306, 4.986, 23.43], [4.178, 2.397, 15.513], [8.996, 4.985, 23.481], [5.188, 4.982, 21.954], [4.205, 5.076, 18.056], [6.558, 1.485, 23.425], [5.466, 8.424, 19.598], [10.689, 5.096, 19.815], [9.54, 5.154, 18.041], [8.255, 6.811, 17.934], [9.327, -0.268, 21.672], [1.352, -0.269, 21.482], [6.602, -0.269, 21.472], [9.383, 8.55, 18.128], [10.438, 4.985, 21.957], [0.946, 7.208, 12.177], [8.417, 10.117, 14.938], [3.573, 4.612, 16.176], [8.791, 6.398, 13.781], [8.865, 8.02, 11.74], [5.862, 2.397, 13.335], [4.463, 3.79, 15.571], [10.675, 6.865, 15.034], [1.901, 1.312, 16.259], [4.633, 9.187, 14.035], [7.119, 6.352, 15.749], [10.445, 3.237, 17.919], [7.472, 2.327, 17.412], [7.014, 3.73, 11.161], [0.084, 2.93, 14.243], [2.751, 8.621, 19.589], [2.536, 0.179, 14.357], [5.749, 6.361, 17.705], [5.695, 4.154, 15.066], [9.494, 2.254, 14.828]]}, "run_times": ["melt and quench of 2 cells with the learned potential PET-MAD, 64 runs (164 atoms): 2,073 to 5,187 s each on 4 vCPUs (AMD EPYC, Intel Xeon).", "r²SCAN relaxation, 127 runs (164 atoms): 141 to 1,256 s each on 16 vCPUs (AMD EPYC, Intel Xeon).", "HSE06 single point, 4 runs (164 atoms): 614 to 1,033 s each on 16 vCPUs (Intel Xeon)."]}